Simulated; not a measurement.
{"formula": "SrIn3Bi3", "space_group": "P2_1/m", "property": "plasma frequency and Fermi velocity", "method": {"name": "r²SCAN+rVV10", "program": "The DFT code and BoltzTraP2 26.3.1", "known_error": "In our tests on 28 metals, its plasma frequencies missed the measured ones by 13% in the median and were mostly too high, most of all in the magnets Fe and FeSn, at 1.7 and 2.6 times the measured."}, "notes": ["BoltzTraP2 interpolated the bands from 2662 irreducible k-points. The sums over the Fermi surface are at 300 K, without spin–orbit coupling. The plasma frequency is Drude's, unscreened. All electrons are taken to have one mean free path λ, which isn't calculated. Correlations that make electrons heavier are left out."], "values": {"plasma_frequency_eV": 3.61, "rms_fermi_velocity_1e5_m_per_s": 6.13, "resistivity_times_mean_free_path_1e-16_ohm_m2": 24.9, "lowest_plasma_frequency_eV": 2.14, "highest_plasma_frequency_eV": 4.36, "resistivity_times_mean_free_path_along_best_axis_1e-16_ohm_m2": 17.5, "resistivity_times_mean_free_path_along_worst_axis_1e-16_ohm_m2": 57.8}, "structure": {"cell": {"a": 9.371, "b": 5.767, "c": 9.338, "beta": 119.89}, "sites": [["Sr", "2e", 0.1245, 0.25, 0.2701], ["In", "2e", 0.2284, 0.25, 0.9524], ["In", "2e", 0.3972, 0.25, 0.7066], ["In", "2e", 0.6061, 0.25, 0.1143], ["Bi", "2e", 0.0027, 0.25, 0.5769], ["Bi", "2e", 0.6329, 0.25, 0.4767], ["Bi", "2e", 0.7708, 0.25, 0.8884]], "relaxed_in": "r²SCAN+rVV10", "starting_structure": "a calculated one from the Alexandria database"}, "ground_state": {"method": "r²SCAN+rVV10", "program": "dft", "energy_above_hull_meV_per_atom": 103, "magnetic_order": "none"}, "notes_on_the_results": {"notes": ["The plasma frequency is 4.36 eV along b, 3.93 at 3° from c and 2.14 at 3° from the normal to the bc plane, with a root mean square of 3.61. On their own k-mesh, these sums have 0.41 states per eV and atom at the Fermi level.", "The resistivity times λ is 17.5 × 10⁻¹⁶ Ω m² along b, 21.6 at 4° from c and 57.8 at 4° from the normal to the bc plane, with a harmonic mean of 24.9."]}, "run_times": {"this_property": ["r²SCAN+rVV10 single point with band energies, 10 runs (14 atoms, 120 k-points): from 22 s (bands at 370 k-points) to 2.6 min (bands at 1,331 k-points) on 16 vCPUs, summing to 10 min.", "BoltzTraP2, band interpolation and Boltzmann transport, 5 runs (14 atoms, 9 bands): from 3 s (55 irreducible k-points) to 41 s (2,662 irreducible k-points) on 4 vCPUs (AMD EPYC), summing to 61 s.", "Together these used 2.7 vCPU-hours."]}}